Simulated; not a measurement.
{"formula": "BaAu4In3", "space_group": "P4/mmm", "property": "Bader charges", "method": {"name": "r²SCAN, with Bader's analysis of the density", "program": "our DFT code", "known_error": "In our tests on over 100 crystals, our DFT code's and VASP's mean charges of an element differed by 0.01 e in the median, and by about 0.3 e at most, in perchlorates, where our DFT code's match a calculation with all the electrons."}, "notes": ["Sites are numbered by element in the order of the structure's list, and are given only where an element's atoms differ by 0.05 e or more.", "A Bader charge is not an oxidation state: in a salt it's usually smaller, and in an alloy it also counts how the atoms share the space.", "Our own script averages the atoms' charges, and gives any maximum of the density on a bond between two like atoms of a non-metal or metalloid to those atoms.", "Electrons between the atoms, as in an electride, count as an atom's unless the density has a maximum there.", "The values leave out spin–orbit coupling."], "values": {"mean_charges_e": {"Ba": 1.38, "Au": -0.73, "In": 0.52}, "charges_of_unlike_sites_e": {"In1": 0.73, "In2": 0.41}, "mean_basin_volumes_Å3": {"Ba": 27.3, "Au": 27.5, "In": 21.8}}, "structure": {"cell": {"a": 5.079, "c": 7.862}, "sites": [["Ba", "1a", 0, 0, 0], ["Au", "4i", 0, 0.5, 0.3191], ["In", "1b", 0, 0, 0.5], ["In", "2h", 0.5, 0.5, 0.1888]], "relaxed_in": "r²SCAN", "starting_structure": "a calculated one from the Alexandria database"}, "ground_state": {"method": "r²SCAN", "program": "our DFT code", "energy_above_hull_meV_per_atom": 97, "magnetic_order": "none"}, "run_times": {"this_property": ["Our DFT code, r²SCAN single point with Bader charges (8 atoms, 490 k-points): 47 s on 4 vCPUs (Intel Xeon)."]}}